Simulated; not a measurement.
{"formula": "Sr3NiRu2O9", "space_group": "P-3m1", "property": "Bader charges", "method": {"name": "r²SCAN+U (U = 2.4 eV on Ni), with Bader's analysis of the density", "program": "our DFT code", "known_error": "In our tests on over 100 crystals, our DFT code's and VASP's mean charges of an element differed by 0.01 e in the median, and by about 0.3 e at most, in perchlorates, where our DFT code's match a calculation with all the electrons."}, "notes": ["A Bader charge is not an oxidation state: in a salt it's usually smaller, and in an alloy it also counts how the atoms share the space.", "Our own script averages the atoms' charges, and gives any maximum of the density on a bond between two like atoms of a non-metal or metalloid to those atoms.", "The remaining notes are on the crystal's structure and ground state.", "r²SCAN+U can choose the wrong magnetic order, or give one to a crystal that really has none."], "caution": "The crystal's structure or ground state is in some doubt; see the notes after the results.", "values": {"mean_charges_e": {"Sr": 1.65, "Ni": 1.42, "Ru": 2.11, "O": -1.18}, "mean_basin_volumes_Å3": {"Sr": 15.7, "Ni": 8.0, "Ru": 9.4, "O": 12.0}}, "structure": {"cell": {"a": 5.55, "c": 6.813}, "sites": [["Sr", "1a", 0, 0, 0], ["Sr", "2d", "1/3", "2/3", 0.3403], ["Ni", "1b", 0, 0, 0.5], ["Ru", "2d", "1/3", "2/3", 0.8294], ["O", "3e", 0.5, 0, 0], ["O", "6i", 0.1706, 0.8294, 0.6723]], "relaxed_in": "r²SCAN+U (U = 2.4 eV on Ni)", "starting_structure": "a calculated one from the Alexandria database"}, "ground_state": {"method": "r²SCAN+U", "program": "our DFT code", "energy_above_hull_meV_per_atom": 0, "magnetic_order": "antiferromagnetic"}, "notes_on_the_results": {"notes": ["The remaining notes are on the crystal's structure and ground state.", "The crystal has moments on Ru, which has no U, and in our tests on such compounds the gap in r²SCAN+U was typically a third of HSE06's.", "The ground state leaves out spin–orbit coupling, which is strong on Ru, and can change or remove the moments, and with them the order and any gap."]}, "run_times": {"this_property": ["Our DFT code, r²SCAN+U single point with Bader charges (30 atoms, 144 k-points, spin-polarised): 26 s on 16 vCPUs (AMD EPYC)."]}}